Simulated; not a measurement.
{"formula": "La11Y5O24", "space_group": "C2", "property": "large polarons", "method": {"name": "r²SCAN, by Fröhlich's model and Feynman's solution of it, from the band masses, the Born charges and the vibrations at Γ", "program": "dft", "known_error": "In our tests on six simple semiconductors and halides, the electrons' coupling lay within 20% of the value that follows from measurements in five (listed by Devreese, arXiv:cond-mat/0004497) and was half of it in CuCl (whose measured phonon we took from memory), and holes, edges of d or f bands and compounds of Pb, Bi or Po weren't tested."}, "notes": ["Masses are in electron masses, at the polar phonons' energy from each band edge, and α is the Fröhlich coupling. The model leaves out short-range forces, which can trap a carrier whatever its α.", "Here k is in the reciprocal vectors of the cell that is given.", "The remaining notes are on the crystal's structure and ground state.", "The gap in r²SCAN is typically 20 to 30% too narrow, by our tests."], "caution": "Some of these results are doubtful; see the notes after them.", "values": {"electron_frohlich_coupling": 2.24, "electron_polaron_binding_meV": 153, "electron_polaron_mass_m_e": 1.1, "hole_frohlich_coupling": 3.62, "hole_polaron_binding_meV": 253, "hole_polaron_mass_m_e": 5.3, "mean_longitudinal_polar_phonon_meV": 66}, "structure": {"cell": {"a": 15.718, "b": 11.13, "c": 11.132, "beta": 134.73}, "sites": [["La", "2a", 0, 0, 0], ["La", "2a", 0, 0.4984, 0], ["La", "2b", 0, 0.937, 0.5], ["La", "4c", 0.2164, 0.4661, 0.4687], ["La", "4c", 0.22, 0.9683, 0.9707], ["La", "4c", 0.2474, 0.7151, 0.7157], ["La", "4c", 0.2494, 0.2198, 0.779], ["Y", "2b", 0, 0.4321, 0.5], ["Y", "4c", 0.0005, 0.2191, 0.7487], ["Y", "4c", 0.0018, 0.7154, 0.7498], ["O", "4c", 0.0895, 0.5838, 0.4798], ["O", "4c", 0.0953, 0.8442, 0.9792], ["O", "4c", 0.0965, 0.0921, 0.7115], ["O", "4c", 0.0962, 0.3439, 0.2123], ["O", "4c", 0.1237, 0.3587, 0.7713], ["O", "4c", 0.1267, 0.0831, 0.2828], ["O", "4c", 0.1263, 0.8492, 0.4712], ["O", "4c", 0.1269, 0.5836, 0.974], ["O", "4c", 0.1284, 0.3151, 0.5094], ["O", "4c", 0.1344, 0.1244, 0.0101], ["O", "4c", 0.1348, 0.6225, 0.2612], ["O", "4c", 0.1353, 0.8141, 0.7584]], "relaxed_in": "r²SCAN", "starting_structure": "a guess, made by putting other elements into another crystal's structure, and relaxing or resizing it with learned potentials"}, "ground_state": {"method": "r²SCAN", "program": "dft", "energy_above_hull_meV_per_atom": 26, "magnetic_order": "none"}, "notes_on_the_results": {"notes": ["ε∞ is 3.95 and ε₀ is 16.1, and 1/ε∞ − 1/ε₀, as a mean over directions, is 0.191. The longitudinal polar modes that screen most lie at about 66 meV.", "Electrons, at Γ: the conductivity mass is 0.69, and α uses ⟨√m⟩² = 0.66. Summed over the polar modes, α is 2.24, and with a mean phonon of 66 meV the length √(ħ/2mω) is 9.3 Å. The polaron is bound by 153 meV, and its mass is 1.1.", "Holes, at the zone-boundary point k = (1, 0, 0): the conductivity mass is 2.3, and α uses ⟨√m⟩² = 1.7. Summed over the polar modes, α is 3.62, and with a mean phonon of 66 meV the length √(ħ/2mω) is 5.7 Å. The polaron is bound by 253 meV, and its mass is 5.3. So heavy a carrier, with so short a length, may really be a small polaron, which this model doesn't describe.", "Each band within 0.12 eV of an edge is calculated out to 0.4 Å⁻¹ from it, and interpolated smoothly between the calculated directions. The conductivity mass is from the carriers' mean squared speed in those bands, by Boltzmann's weights. Their kT is set to two fifths of the phonons' energy, so that a parabolic band's current would be carried at that energy.", "For the coupling and the range of masses, a band is taken as a parabola in each direction, which understates α and the polaron's mass where it flattens further out. Where it doesn't reach the phonons' energy, the parabola is fitted where it comes nearest to that, and is rough. In the coupling, a split-off band counts by its Boltzmann factor at 300 K, or is left out if it's over 0.04 eV away and flat in some direction. A polaron's mass is the conductivity mass times the factor that Feynman's whole solution gives for the ellipsoid that best fits its band."]}, "run_times": {"this_property": ["r²SCAN DFPT Γ-point phonons, permittivity and Born charges with their ground state (40 atoms, 16 k-points, further k-points of its own for the field's response): 8.0 min on 16 vCPUs (Intel Xeon).", "r²SCAN single point with band energies, 2 runs (40 atoms, 16 k-points, bands at 105 k-points): 2.6 to 2.8 min each on 16 vCPUs (Intel Xeon).", "Together these used 3.6 vCPU-hours."]}}